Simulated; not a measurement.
{"formula": "ZnMnO2", "space_group": "Pna2_1", "property": "Bader charges", "method": {"name": "r²SCAN+U (U = 1.7 eV on Mn), with Bader's analysis of the density", "program": "our DFT code", "known_error": "In our tests on over 100 crystals, our DFT code's and VASP's mean charges of an element differed by 0.01 e in the median, and by about 0.3 e at most, in perchlorates, where our DFT code's match a calculation with all the electrons."}, "notes": ["A Bader charge is not an oxidation state: in a salt it's usually smaller, and in an alloy it also counts how the atoms share the space.", "Our own script averages the atoms' charges, and gives any maximum of the density on a bond between two like atoms of a non-metal or metalloid to those atoms.", "The remaining notes are on the crystal's structure and ground state.", "In our tests on oxides of divalent Mn or Ni, the gap in r²SCAN with a U was mostly too narrow, by up to 1.8 eV.", "r²SCAN+U can choose the wrong magnetic order, or give one to a crystal that really has none."], "values": {"mean_charges_e": {"Zn": 1.28, "Mn": 1.45, "O": -1.36}, "mean_basin_volumes_Å3": {"Zn": 10.6, "Mn": 11.8, "O": 13.9}}, "structure": {"cell": {"a": 5.697, "b": 6.635, "c": 5.319}, "sites": [["Zn", "4a", 0.0792, 0.1253, 0], ["Mn", "4a", 0.0839, 0.6244, 0.0004], ["O", "4a", 0.0765, 0.1184, 0.6285], ["O", "4a", 0.0907, 0.6318, 0.613]], "relaxed_in": "r²SCAN+U (U = 1.7 eV on Mn)", "starting_structure": "a calculated one from the Alexandria database"}, "ground_state": {"method": "r²SCAN+U", "program": "our DFT code", "energy_above_hull_meV_per_atom": 9, "magnetic_order": "antiferromagnetic"}, "run_times": {"this_property": ["Our DFT code, r²SCAN+U single point with Bader charges (16 atoms, 200 k-points, spin-polarised): 44 s on 16 vCPUs (AMD EPYC)."]}}